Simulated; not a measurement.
{"property": "hyperfine couplings of a paramagnetic defect, as ESR and ENDOR would see them", "host": "3C-SiC", "formula": "SiC", "defect": "N on a site of C next to a vacancy of Si", "symbol": "N_C–v_Si", "charge": 0, "spin_S": "3/2", "method": "Every coupling is calculated by DFT, and not measured, in the plane-wave PAW program VASP 6.6.1 (a patched build), with the tensors as in Szász, Hornos, Marsman and Gali (Phys. Rev. B 88, 075202). Each is under its method's name: the screened hybrid HSE06; DD-PBE0, an unscreened hybrid with a share of 1/ε∞ = 0.153 of exact exchange (with ε∞ from r²SCAN in our DFT code); the meta-GGA r²SCAN; or the GGA PBEsol. With less exact exchange a trapped carrier tends to spread further. The cell has 216 sites, on r²SCAN's lattice from our DFT code, with the Γ point alone, a cutoff of 400 eV and the PAW files C, N and Si_GW. The starting structure and the spin came from an earlier search over sites, shapes and spins, in r²SCAN and HSE06 in our DFT code. HSE06 relaxed it at that spin, aiming at forces under 0.05 eV/Å. Each method was then made self-consistent at that one structure and spin, from HSE06's orbitals. The contact term includes VASP's perturbative term for the core's polarisation at C and N, which VASP finds with a GGA's potential in every method. It leaves out the frozen core's polarisation at Si. The calculation is scalar-relativistic, with no spin–orbit coupling, and so has no g shift and no orbital term. It has no vibrations either. Nuclear spins, moments and abundances are from EasySpin's table, after Stone (IAEA INDC(NDS)-0658 and 0650).", "lab_check": "For nuclei other than transition-metal guests' own, the method passed its check against 73 measured couplings of 45 centres: HSE06's median error in a coupling's size was 7%, with 65 within 30%. DD-PBE0's was 7%, r²SCAN's 10% and PBEsol's 19%. HSE06's median error in 16 measured quadrupole couplings' sizes was 8%, and 58 of 71 centres had the point group of their source's model. Signs weren't checked, and many of the measured values were read from abstracts or from others' tables. Another 8 measured centres have no finished calculation.", "known_error": "In tests in HSE06 on a few centres, the largest coupling of the atom with the most spin changed by up to 7% in a cell twice as large (5 centres, in SiC, AlN, Si₃N₄ and HfO₂), by up to 3% with a higher cutoff and finer grids (9 centres), and by under 1% when relaxed further (10). In the first two of those tests, weaker couplings changed by up to 11% and 6%. All of those were at the Γ point. For five more centres in smaller cells of InGaZnO₄, In₂O₃ and ZnO, three of them at a mean-value point, the higher cutoff and finer grids changed none by over 4%. In narrower gaps the spin reaches further, and the errors are larger: for Se⁺ in Si, in PBEsol, 512 sites on a mesh changed the nearest Si's coupling by about 20%, and a weaker one by over a factor of two. Each PAW file was tested on a few small radicals or free ions, against all-electron X2C in PySCF in the same functional, with the coupling's operator by our own code. Each isotope below has VASP's error in a for the worst test with s-like spin, and for the worst with pure p or d spin, whose a comes from polarisation alone, where there was such a test. Those errors are percentages of the all-electron HSE06 value, and a positive one lies on the side away from zero. With p or d spin, much of r²SCAN's and PBEsol's difference from HSE06 in a is this error in the core's treatment, so b and the atoms' spins compare the functionals more fairly. The field gradients weren't tested in that way. Quadrupole couplings of B, Zn, Ga, Ge and In may be somewhat off. Searching 61 defects again, with three times the random moves, found a lower state at 7 of their 183 stable charges (4%).", "definitions": "Couplings are for H = S·A·I, with the state's whole spin S, and include the sign of the isotope's magnetic moment. The isotropic part a is the contact term. The axial part b is half of the dipolar principal value of largest size, so an axial tensor has a + 2b along its axis and a − b across it. At g = 2, 28.0 MHz splits a line by 1 mT. Vzz is the electric field gradient's principal value of largest size, and η is |Vxx − Vyy|/|Vzz|. In the methods other than HSE06, b and Vzz are from the principal values whose axes lie nearest to HSE06's. An atom's spin is the net spin, in electrons, of all the space that is nearer to it than to any other atom, so a vacancy's is shared among its neighbours. The parts by angular momentum are those within its PAW sphere, which misses much of a diffuse orbital and can take in some of a neighbour's. Places are in Å from the defect's middle. They and the axes are in the Cartesian frame of the primitive cell below. A small v is a vacancy.", "notes": ["The search's lowest state has opposed spins, whose couplings one determinant can't give, so the state with those spins parallel is given by our choice.", "Another state, with Sz = 1/2, was relaxed too, and in HSE06 lies 0.16 eV below this one, so this isn't HSE06's ground state. That one has opposed spins, and so is a mixture of spin states, whose own energies usually lie further apart.", "No mesh was run in this host to show the one k-point's error. In most centres in 4H-SiC a mesh moves some shell's coupling by over a tenth in PBEsol, so some here are probably as rough."], "structure_in_HSE06": {"in_words": "One N lies on a 4-fold site of C, with 3 Si at 1.78 Å. A 4-fold site of Si is empty, 2.10 Å from the N.", "atoms_as_element_x_y_z_spin": ["N -0.61 -0.61 0.61 0.06", "Si 0.56 -1.56 1.56 0.00", "Si -1.56 0.56 1.56 0.00", "Si -1.56 -1.56 -0.56 0.00", "C -0.61 1.83 -1.83 0.77", "C 1.83 1.83 0.61 0.77", "C 1.83 -0.61 -1.83 0.77"]}, "spin_on_all_atoms_by_element": {"HSE06": {"C": 2.79, "N": 0.06, "Si": 0.15}, "DD-PBE0": {"C": 2.77, "N": 0.07, "Si": 0.17}, "r²SCAN": {"C": 2.81, "N": 0.07, "Si": 0.12}, "PBEsol": {"C": 2.69, "N": 0.09, "Si": 0.22}}, "isotopes": {"¹⁴N": {"I": "1", "γ/2π_MHz/T": 3.078, "Q_barn": 0.02044, "natural_abundance_percent": 99.632, "tests_on_radicals": {"with s-like spin": {"all_electron_a_in_HSE06_MHz": 127, "VASP's_error_percent": {"HSE06": 2, "r²SCAN": 13, "PBEsol": 5}}, "with pure p spin": {"all_electron_a_in_HSE06_MHz": 26.2, "VASP's_error_percent": {"HSE06": 6, "r²SCAN": 67, "PBEsol": 22}}, "VASP's_error_in_b_in_HSE06_percent": 3}}, "¹³C": {"I": "1/2", "γ/2π_MHz/T": 10.708, "natural_abundance_percent": 1.07, "tests_on_radicals": {"with s-like spin": {"all_electron_a_in_HSE06_MHz": 288, "VASP's_error_percent": {"HSE06": 1, "r²SCAN": 9, "PBEsol": 5}}, "with pure p spin": {"all_electron_a_in_HSE06_MHz": 83.2, "VASP's_error_percent": {"HSE06": 5, "r²SCAN": 40, "PBEsol": 19}}, "VASP's_error_in_b_in_HSE06_percent": 3}}, "²⁹Si": {"I": "1/2", "γ/2π_MHz/T": -8.465, "natural_abundance_percent": 4.6832, "tests_on_radicals": {"with s-like spin": {"all_electron_a_in_HSE06_MHz": -416, "VASP's_error_percent": {"HSE06": 1, "r²SCAN": -5, "PBEsol": 2}}, "with pure p spin": {"all_electron_a_in_HSE06_MHz": -145, "VASP's_error_percent": {"HSE06": 3, "r²SCAN": -15, "PBEsol": 8}}, "VASP's_error_in_b_in_HSE06_percent": -1}}}, "about_the_shells": "No symmetry was imposed on the runs. The approximate point group has those of the crystal's operations that keep the nearby atoms within 0.07 Å (0.2 Å in a flexible network, if its bonds match), and the main spins and their couplings within 15%, in HSE06 or on a mesh if one was run. Spins and tensors are averaged over it, since the supercell and its k-point often have less symmetry than the defect. Where they split like nuclei by more than that, the group found is too low. A shell is the nuclei of one element that lie about as far from the defect's middle and whose principal values match within about 5% of the largest, by symmetry or by chance. Its values are their mean, and its place, neighbours and axis are those of one of them. Only the defect's own atoms, those with the most spin and the most strongly coupled are given, and none that lies nearly as close to the defect's image in the next cell. The values are for one frozen structure, whose spin can be gathered on fewer atoms than ESR finds. A real centre that hops or tunnels between like distortions shows their average, and one on another of the host's sites may differ.", "approximate_point_group": "C3v", "shells": [{"nucleus": "¹⁴N", "count": 1, "role": "the defect's own", "place_Å": "-0.61 -0.61 0.61", "from_the_nearest_atom_with_the_most_spin_Å": 3.45, "neighbours": "3 Si at 1.78 Å", "spin_on_each_atom": {"HSE06": 0.057, "DD-PBE0": 0.065, "r²SCAN": 0.07, "PBEsol": 0.094}, "spin_in_its_sphere_in_HSE06": {"s": 0.004, "p": 0.038}, "isotropic_a_MHz": {"DD-PBE0": 3.31, "r²SCAN": 4.14}, "core's_part_of_a_in_HSE06_MHz": -0.92, "axial_b_MHz": {"HSE06": 0.93, "DD-PBE0": 1.06, "r²SCAN": 1.19, "PBEsol": 1.5}, "principal_values_in_HSE06_MHz": [2.38, 2.38], "axis_of_b_in_HSE06": "0.58 0.58 -0.58", "quadrupole_coupling_eQVzz/h_MHz": {"HSE06": -2.25, "DD-PBE0": -2.16, "PBEsol": -1.76}, "η_in_HSE06": 0.0}, {"nucleus": "¹³C", "count": 3, "role": "the one with the most spin in HSE06", "place_Å": "-0.61 1.83 -1.83", "neighbours": "3 Si at 1.84 Å", "spin_on_each_atom": {"HSE06": 0.766, "DD-PBE0": 0.745, "r²SCAN": 0.755, "PBEsol": 0.674}, "spin_in_its_sphere_in_HSE06": {"s": 0.028, "p": 0.366}, "isotropic_a_MHz": {"DD-PBE0": 33.2, "r²SCAN": 53.1}, "core's_part_of_a_in_HSE06_MHz": -24.6, "axial_b_MHz": {"HSE06": 21.5, "DD-PBE0": 21.1, "r²SCAN": 21.7, "PBEsol": 18.8}, "principal_values_in_HSE06_MHz": [78.8, 14.4, 14.2], "axis_of_b_in_HSE06": "-0.57 0.58 -0.58"}, {"nucleus": "²⁹Si", "count": 3, "place_Å": "2.80 0.63 -2.80", "from_the_nearest_atom_with_the_most_spin_Å": 1.84, "neighbours": "4 C at 1.84 to 1.90 Å", "spin_on_each_atom": {"HSE06": 0.011, "DD-PBE0": 0.012, "r²SCAN": 0.007, "PBEsol": 0.015}, "spin_in_its_sphere_in_HSE06": {"s": -0.004, "p": -0.008, "d": 0.012}, "isotropic_a_MHz": {"DD-PBE0": 10.2}, "axial_b_MHz": {"HSE06": 0.15, "DD-PBE0": 0.12, "r²SCAN": 0.12, "PBEsol": 0.06}, "principal_values_in_HSE06_MHz": [11.4, 10.8], "axis_of_b_in_HSE06": "0.60 -0.53 -0.60"}, {"nucleus": "²⁹Si", "count": 6, "place_Å": "2.79 -1.58 -0.59", "from_the_nearest_atom_with_the_most_spin_Å": 1.84, "neighbours": "4 C at 1.84 to 1.90 Å", "spin_on_each_atom": {"HSE06": 0.01, "DD-PBE0": 0.012, "r²SCAN": 0.007, "PBEsol": 0.015}, "spin_in_its_sphere_in_HSE06": {"s": -0.004, "p": -0.009, "d": 0.012}, "isotropic_a_MHz": {"DD-PBE0": 10.0}, "axial_b_MHz": {"HSE06": 0.19, "DD-PBE0": 0.16, "r²SCAN": 0.16, "PBEsol": 0.09}, "principal_values_in_HSE06_MHz": [11.3, 10.8, 10.7], "axis_of_b_in_HSE06": "0.77 -0.49 -0.41"}, {"nucleus": "¹³C", "count": 3, "place_Å": "3.89 3.89 0.48", "from_the_nearest_atom_with_the_most_spin_Å": 2.91, "neighbours": "4 Si at 1.88 to 1.90 Å", "spin_on_each_atom": {"HSE06": 0.043, "DD-PBE0": 0.045, "r²SCAN": 0.046, "PBEsol": 0.05}, "spin_in_its_sphere_in_HSE06": {"s": 0.003, "p": 0.024}, "isotropic_a_MHz": {"DD-PBE0": 5.97, "r²SCAN": 7.16}, "core's_part_of_a_in_HSE06_MHz": -1.55, "axial_b_MHz": {"HSE06": 1.62, "DD-PBE0": 1.69, "r²SCAN": 1.75, "PBEsol": 1.82}, "principal_values_in_HSE06_MHz": [9.52, 4.68, 4.63], "axis_of_b_in_HSE06": "0.68 0.68 0.27"}, {"nucleus": "¹³C", "count": 6, "place_Å": "3.88 -2.67 -1.69", "from_the_nearest_atom_with_the_most_spin_Å": 2.91, "neighbours": "4 Si at 1.88 to 1.90 Å", "spin_on_each_atom": {"HSE06": 0.04, "DD-PBE0": 0.042, "r²SCAN": 0.043, "PBEsol": 0.046}, "spin_in_its_sphere_in_HSE06": {"s": 0.003, "p": 0.022}, "isotropic_a_MHz": {"DD-PBE0": 5.81, "r²SCAN": 6.93}, "core's_part_of_a_in_HSE06_MHz": -1.44, "axial_b_MHz": {"HSE06": 1.51, "DD-PBE0": 1.56, "r²SCAN": 1.61, "PBEsol": 1.65}, "principal_values_in_HSE06_MHz": [9.13, 4.62, 4.57], "axis_of_b_in_HSE06": "-0.67 0.69 0.28"}, {"nucleus": "²⁹Si", "count": 3, "place_Å": "4.97 4.97 -0.61", "from_the_nearest_atom_with_the_most_spin_Å": 4.6, "neighbours": "4 C at 1.88 to 1.89 Å", "spin_on_each_atom": {"HSE06": 0.007, "DD-PBE0": 0.007, "r²SCAN": 0.007, "PBEsol": 0.008}, "spin_in_its_sphere_in_HSE06": {"s": 0.001, "p": 0.003, "d": 0.001}, "isotropic_a_MHz": {"r²SCAN": -2.32}, "axial_b_MHz": {"HSE06": -0.46, "DD-PBE0": -0.48, "r²SCAN": -0.49, "PBEsol": -0.51}, "principal_values_in_HSE06_MHz": [-2.99, -1.66, -1.59], "axis_of_b_in_HSE06": "-0.56 -0.56 0.60"}, {"nucleus": "²⁹Si", "count": 6, "place_Å": "-3.76 4.97 -0.60", "from_the_nearest_atom_with_the_most_spin_Å": 4.61, "neighbours": "4 C at 1.88 to 1.89 Å", "spin_on_each_atom": {"HSE06": 0.006, "DD-PBE0": 0.007, "r²SCAN": 0.007, "PBEsol": 0.007}, "spin_in_its_sphere_in_HSE06": {"s": 0.001, "p": 0.003, "d": 0.001}, "isotropic_a_MHz": {"DD-PBE0": -2.11, "r²SCAN": -2.36}, "axial_b_MHz": {"HSE06": -0.42, "DD-PBE0": -0.43, "r²SCAN": -0.44, "PBEsol": -0.44}, "principal_values_in_HSE06_MHz": [-2.93, -1.7, -1.65], "axis_of_b_in_HSE06": "-0.56 0.53 0.63"}], "zero_field_splitting": {"about": "It's for H = D(Sz² − S(S+1)/3) + E(Sx² − Sy²), and has only the electrons' magnetic dipole interaction, in one spin-polarised determinant. That leaves out spin–orbit coupling, which matters beside heavier atoms, or where two spins share one atom or a diatomic. It isn't corrected for spin contamination, which can change it by tens of per cent. A D or an E under about 150 MHz can be wholly the supercell's, and where E is near D/3, D's sign means little. Unless symmetry makes it zero, a small E beside a large D is rough, and is given only as a bound. It missed its check against 8 measured centres in diamond, SiC and h-BN: HSE06's median error in D's size was 42%, with 6 too large, and PBEsol's was 23%.", "D_MHz": {"HSE06": 1363, "DD-PBE0": 1269, "r²SCAN": 1380, "PBEsol": 1011}, "size_of_E_MHz": {"HSE06": 0, "DD-PBE0": 0, "r²SCAN": 0, "PBEsol": 0}, "axis_in_HSE06": "0.58 0.58 -0.58"}, "agreement_between_methods": {"about": "Each is against HSE06. The overlap is 1 − Σ|s − s′|/Σ(|s| + |s′|) over all atoms, and is 1 where their spins are the same. The counts and the mean are over the shells above that have a principal value of 5 MHz or more in HSE06, and the mean is of the changes' sizes, in the principal value whose axis lies nearest to that of HSE06's largest.", "DD-PBE0": {"overlap_of_the_atoms'_spins": 0.98, "shells_with_the_same_sign_of_a": "6 of 6", "same_strongest_shell": true, "mean_change_in_the_largest_principal_value_percent": 5}, "r²SCAN": {"overlap_of_the_atoms'_spins": 0.98, "shells_with_the_same_sign_of_a": "6 of 6", "same_strongest_shell": true, "mean_change_in_the_largest_principal_value_percent": 12}, "PBEsol": {"overlap_of_the_atoms'_spins": 0.91, "shells_with_the_same_sign_of_a": "6 of 6", "same_strongest_shell": true, "mean_change_in_the_largest_principal_value_percent": 17}}, "host_crystal": {"space_group": "F-43m", "primitive_cell_Å": ["2.1783 -2.1783 0.0000", "-2.1783 0.0000 -2.1783", "2.1783 2.1783 0.0000"], "supercell_matrix": [[-3, 0, 3], [-3, 0, -3], [-3, -6, -3]], "nearest_image_Å": 13.1}, "run_times": ["a rough start in PBEsol or PBEsol+U, an HSE06 relaxation, and the couplings in HSE06 and then in the three other methods, in VASP (215 atoms): 7,454 s on 16 vCPUs (Intel Xeon).", "a rough start in PBEsol or PBEsol+U and an HSE06 relaxation of the other state, in VASP (215 atoms): 3,362 s on 16 vCPUs (AMD EPYC)."]}